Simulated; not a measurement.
{"formula": "Bi4V2O11", "space_group": "C2", "property": "relaxed structure and formation energy", "method": {"name": "r²SCAN", "program": "dft", "known_error": "On oxides and halides in our tests, it missed measured formation enthalpies by 0.07 eV per atom and volumes by 1% on average. Its competing phases and elements may have used any of our builds. Put on one zero, their energies agreed within 0.13 meV per atom in nine of ten, but about one magnetic run in fifty ended in another state."}, "notes": ["A learned potential took the relaxation's first steps, and DFT finished it. No distortion of lower symmetry was looked for, except any that an order of spins or orbitals brings, so the crystal may be unstable against one.", "The values with spin–orbit coupling rest on a further run, with no atom moved. All the others leave it out. In our tests on four compounds of Pb, formation energies lay 0.12 eV per atom below measured enthalpies on average without the coupling, and 0.03 below with it.", "The hull is built from a list of measured and predicted phases of these elements, in the same method. Most of those were relaxed by a learned potential and then loosely by DFT, which in a few left the potential's cell as it was.", "In our tests the cohesive energies of 22 transition metals missed by 0.4 eV per atom on average, and a compound carries its elements' errors in proportion.", "Without spin–orbit coupling, which lowers free atoms of Tl, Pb, Bi and Po, the cohesive energy is too high.", "A label such as Bi1 counts that element's sites, in the structure's order.", "The formation energy is relative to rhombohedral Bi, bcc V and O₂ molecules.", "The gap in r²SCAN is typically 20 to 30% too narrow, by our tests."], "caution": "Some of these results are doubtful; see the notes after them.", "values": {"formation_energy_eV_per_atom": -1.854, "energy_above_hull_meV_per_atom": 33, "cohesive_energy_eV_per_atom": 4.78, "band_gap_eV": 1.82, "gap_is_direct": false, "least_direct_gap_eV": 1.86, "density_g_per_cm3": 7.88, "volume_Å3_per_atom": 13.81, "magnetic_order": "none", "formation_energy_with_spin_orbit_eV_per_atom": -1.741, "band_gap_with_spin_orbit_eV": 1.84, "least_direct_gap_with_spin_orbit_eV": 1.9, "dimensions_of_bonding": 3, "is_polar": true, "nearest_neighbours_Å": {"V–O": 1.69, "Bi–O": 2.17}, "neighbours": {"Bi1": "9 O (5 at 2.23 to 2.50 and 4 at 2.98 to 3.09 Å) [1 more O at 3.42 Å]", "Bi2": "7 O (6 at 2.22 to 2.51 and 1 at 2.85 Å) [1 more O at 3.26 Å]", "Bi3": "7 O (3 at 2.17 to 2.30 and 4 at 2.60 to 2.93 Å) [2 more O at 3.26 to 3.28 Å]", "Bi4": "7 O at 2.24 to 2.83 Å [2 more O at 3.37 to 3.39 Å]", "V1": "6 O (4 at 1.77 and 2 at 2.23 Å) [VO₆ octahedron, uneven bonds, angles 72 to 103°]", "V2": "4 O (2 at 1.70 and 2 at 1.73 Å) [VO₄ tetrahedron, angles 104 to 120°]", "V3": "5 O (4 at 1.69 to 1.89 and 1 at 2.25 Å) [distorted VO₅ trigonal bipyramid]", "O1": "2 V at 1.70 and 2.25 Å (168° apart) and 1 Bi at 2.99 Å", "O2": "2 V at 1.77 and 1.89 Å (157° apart) and 1 Bi at 2.98 Å", "O3": "2 V at 1.69 and 2.23 Å (156° apart) and 1 Bi at 2.66 Å", "O4": "1 V at 1.71 Å and 2 Bi at 2.38 and 2.50 Å", "O5 and O7": "1 V at 1.73 to 1.77 Å and 2 Bi (1 at 2.28 to 2.30 and 1 at 2.60 to 2.83 Å)", "O6": "1 V at 1.69 Å and 3 Bi (1 at 2.66, 1 at 2.85 and 1 at 2.93 Å)", "O8 and O10": "4 Bi at 2.17 to 2.63 Å", "O9 and O11": "4 Bi at 2.22 to 2.51 Å"}, "shortest_distances_of_other_pairs_Å": {"Bi–Bi": 3.55, "Bi–V": 3.56, "V–V": 3.59}, "lowest_mixture_of_other_formulas": [{"formula": "BiVO4", "space_group": "I4_1/a", "share_of_atoms": 0.642, "formation_energy_eV_per_atom": -2.116, "structure_is_from": "the Materials Project"}, {"formula": "Bi24V2O41", "space_group": "P222", "share_of_atoms": 0.358, "formation_energy_eV_per_atom": -1.446, "structure_is_from": "the Materials Project"}], "energy_above_that_mixture_meV_per_atom": 23}, "structure": {"cell": {"a": 15.273, "b": 5.555, "c": 11.066, "beta": 90.24}, "sites": [["Bi", "4c", 0.1644, 0, 0.2597], ["Bi", "4c", 0.163, 0.5507, 0.5011], ["Bi", "4c", 0.1675, 0.5872, 0.9893], ["Bi", "4c", 0.1767, 0.0032, 0.7467], ["V", "2a", 0, 0.0439, 0], ["V", "2b", 0, 0.0742, 0.5], ["V", "4c", 0.0067, 0.514, 0.2226], ["O", "4c", 0.0087, 0.2366, 0.3708], ["O", "4c", 0.0221, 0.2429, 0.1213], ["O", "4c", 0.0268, 0.7195, 0.1131], ["O", "4c", 0.0863, 0.6207, 0.3171], ["O", "4c", 0.0969, 0.9175, 0.5192], ["O", "4c", 0.0985, 0.5746, 0.7418], ["O", "4c", 0.1083, 0.9646, 0.9603], ["O", "4c", 0.2412, 0.2724, 0.1312], ["O", "4c", 0.2438, 0.263, 0.3742], ["O", "4c", 0.2402, 0.7685, 0.1317], ["O", "4c", 0.2466, 0.7624, 0.3769]], "relaxed_in": "r²SCAN", "before_relaxation": {"source": "a calculated one from the Alexandria database", "space_group": "C2", "cell": {"a": 15.482, "b": 5.613, "c": 11.154, "beta": 90.74}, "sites": [["Bi", "4c", 0.1625, 0, 0.2553], ["Bi", "4c", 0.1653, 0.5543, 0.5008], ["Bi", "4c", 0.1676, 0.5757, 0.9874], ["Bi", "4c", 0.178, 0.0024, 0.7485], ["V", "2a", 0, 0.0316, 0], ["V", "2b", 0, 0.0761, 0.5], ["V", "4c", 0.0094, 0.5072, 0.2264], ["O", "4c", 0.0205, 0.2409, 0.3702], ["O", "4c", 0.0275, 0.2337, 0.1222], ["O", "4c", 0.0347, 0.707, 0.1116], ["O", "4c", 0.079, 0.6515, 0.328], ["O", "4c", 0.0945, 0.9203, 0.5369], ["O", "4c", 0.0979, 0.5638, 0.7504], ["O", "4c", 0.1068, 0.9554, 0.9514], ["O", "4c", 0.2387, 0.2717, 0.1291], ["O", "4c", 0.24, 0.2683, 0.3737], ["O", "4c", 0.2408, 0.7669, 0.1303], ["O", "4c", 0.2468, 0.7685, 0.3773]]}}, "notes_on_the_results": {"notes": ["Through its 9 O, Bi1 shares a face with 1 Bi, edges with 5 Bi and 4 V, and corners with 3 Bi. Through their 7 O, Bi2 and Bi4 each share faces with 2 Bi, edges with 4 Bi, and corners with 3 Bi and 3 V. Through its 7 O, Bi3 shares a face with 1 Bi, edges with 5 Bi and 1 V, and corners with 3 Bi and 2 V. Through its 6 O, V1 shares edges with 4 Bi, and corners with 2 Bi and 4 V (V–O–V 156 to 157°). Through its 4 O, V2 shares edges with 2 Bi, and corners with 4 Bi and 2 V (V–O–V 168°). Through its 5 O, V3 shares edges with 2 Bi, and corners with 5 Bi and 3 V (V–O–V 156 to 168°).", "Such an estimate is often off by about 10 meV per atom. The estimate rests on a structure that a learned potential relaxed, and DFT didn't.", "Another structure of this formula, one from the Materials Project in space group P2_1/c, lies 27 meV per atom below the crystal. That structure has a formation energy of −1.881 eV per atom and 14.4 Å³ per atom, and is listed with 34 atoms in its primitive cell. On its own mesh of k-points, that structure's gap is 2.7 eV in r²SCAN.", "No moments survive from a start with parallel spins.", "The band gap is indirect, from Γ to the zone-boundary point k = (1, 0, −0.5). The least direct gap lies at Γ. Here k is in the reciprocal axes of the conventional cell."]}, "run_times": {"relaxation_and_ground_state": ["The learned potential PET-OMat, first guess at the structure, which DFT may not use (34 atoms): 11 s on 4 vCPUs (Intel Xeon).", "r²SCAN single point, 2 runs (34 atoms): 20 s (24 k-points, spin-polarised) and 31 s (96 k-points) on 16 vCPUs (AMD EPYC).", "r²SCAN single point (34 atoms, 16 k-points): 24 s on 4 vCPUs (AMD EPYC).", "r²SCAN relaxation (34 atoms, 24 k-points, 10 steps): 34 s on 16 vCPUs (AMD EPYC).", "r²SCAN single point with band energies, 2 runs (34 atoms, 24 k-points): 27 s (bands at 36 k-points) and 34 s (bands at 57 k-points) on 16 vCPUs (AMD EPYC).", "r²SCAN+SOC single point with band energies (34 atoms, 16 k-points, bands at 10 k-points): 47 s on 16 vCPUs (AMD EPYC).", "Together these used 54 vCPU-minutes."]}}